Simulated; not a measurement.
{"formula": "Y2VO4(PO4)", "space_group": "I-4m2", "property": "lattice thermal conductivity", "of": {"temperature_K": 300}, "method": {"name": "the phonons' Boltzmann equation with three-phonon, four-phonon and isotope scattering, and wave-like tunnelling between branches, on forces from r²SCAN", "program": "The DFT code, phono3py 4.13 and FourPhonon 1.3, with our own scripts for the force constants", "known_error": "In our test of r²SCAN near 300 K on 44 crystals that are bonded in three dimensions, it lay typically 13% above single crystals' measured values and 50% above polycrystals', and one in ten was off by a factor of 2."}, "notes": ["The crystal is taken as perfectly ordered, and any mixing of its elements on one kind of site, as in a solid solution, would usually lower the conductivity, and greatly if their masses differ widely.", "The conductivity is a mean over directions, for the perfect lattice as it is at 0 K, whether or not that survives to this temperature.", "The force constants were fitted to the forces in 118 randomly displaced supercells, with Born charges found by perturbation theory with r²SCAN.", "The strongest bonds set the cubic forces' share, which says little of a loosely held atom.", "The carriers' medians are weighted by the heat that each mode carries, and that of the free path needn't be the product of the other two. These medians follow whichever modes still carry the heat, so more scattering can raise them.", "Branches are counted from the lowest at each wavevector.", "The phonons' mesh has 686 wavevectors, and a listed mode's share of the heat is that of all its equivalent wavevectors together. The modes nearest Γ also stand for the longer waves that the mesh misses, so their shares, and those of the lowest frequencies, depend on the mesh.", "Tunnelling between branches is in the conductivity, and is left out of the shares of the heat and of the medians.", "An element's sites are numbered in the order in which the structure lists them.", "Wavevectors q are in the reciprocal axes of the conventional cell.", "The remaining notes are on the crystal's structure and ground state.", "In our tests on thirteen oxides of pentavalent V, the gap in r²SCAN was from 13% narrower than the measured one to 30% wider, and more often wider."], "structure": {"cell": {"a": 7.03, "c": 6.154}, "sites": [["Y", "2a", 0, 0, 0], ["Y", "2c", 0, 0.5, 0.25], ["V", "2b", 0, 0, 0.5], ["P", "2d", 0, 0.5, 0.75], ["O", "8i", 0.1846, 0, 0.6786], ["O", "8i", 0.3275, 0, 0.0938]], "relaxed_in": "r²SCAN", "starting_structure": "a calculated one, made by putting other elements into a structure from the Materials Project or the Crystallography Open Database and relaxing it with the learned potential PET-OMat"}, "values": {"conductivity_W_per_m_K": 9.1, "conductivity_by_axis_W_per_m_K": {"a": 8.0, "b": 8.0, "c": 11}, "isotopically_pure_conductivity_W_per_m_K": 9.1, "conductivity_in_100_nm_grains_W_per_m_K": 6.2, "conductivity_by_axis_within_one_100_nm_grain_W_per_m_K": {"a": 5.4, "b": 5.4, "c": 7.8}, "frequency_below_which_heat_is_carried_in_100_nm_grains_cm-1": {"50%": 93, "90%": 204}, "percent_of_heat_by_the_lowest_three_branches_in_100_nm_grains": 70, "lattice_thermal_diffusivity_mm2_per_s": 4.0, "isochoric_heat_capacity_MJ_per_m3_K": 2.29, "heat_carriers": {"median_free_path_nm": 31, "median_speed_km_per_s": 3.6, "median_lifetime_ps": 8.0, "percent_of_heat_capacity_that_carries_half_the_heat": 1.5}, "frequency_below_which_heat_is_carried_cm-1": {"50%": 80, "90%": 186}, "percent_of_heat_by_frequency_cm-1": {"0 to 25": 3, "25 to 50": 17, "50 to 75": 23, "75 to 100": 24, "100 to 125": 11, "125 to 150": 5, "150 to 175": 5, "175 to 200": 4, "200 to 225": 3, "over 225": 5}, "percent_of_heat_by_branch": {"1": 36, "2": 25, "3": 18, "4": 2, "5": 3, "6": 3, "7 to 36": 13}, "modes_that_carry_the_most_heat": [{"branch": 3, "at": "q = (1/7, 0, 1/7)", "equivalent_wavevectors": 8, "frequency_cm-1": 80, "speed_km_per_s": 7.8, "lifetime_ps": 11, "percent_of_heat": 4.0}, {"branch": 2, "at": "q = (1/7, 0, 0)", "equivalent_wavevectors": 4, "frequency_cm-1": 25, "speed_km_per_s": 3.7, "lifetime_ps": 93, "percent_of_heat": 3.9}, {"branch": 1, "at": "q = (1/7, 0, 1/7)", "equivalent_wavevectors": 8, "frequency_cm-1": 31, "speed_km_per_s": 3.3, "lifetime_ps": 52, "percent_of_heat": 3.4}, {"branch": 1, "at": "q = (1/7, 0, 0)", "equivalent_wavevectors": 4, "frequency_cm-1": 14, "speed_km_per_s": 2.0, "lifetime_ps": 260, "percent_of_heat": 3.4}, {"branch": 3, "at": "q = (1/7, 1/7, 1/7)", "equivalent_wavevectors": 8, "frequency_cm-1": 87, "speed_km_per_s": 7.3, "lifetime_ps": 9.4, "percent_of_heat": 2.6}, {"branch": 3, "at": "q = (0, 0, 1/7)", "equivalent_wavevectors": 2, "frequency_cm-1": 70, "speed_km_per_s": 8.8, "lifetime_ps": 16, "percent_of_heat": 2.3}, {"branch": 3, "at": "q = (1/7, 0, 0)", "equivalent_wavevectors": 4, "frequency_cm-1": 52, "speed_km_per_s": 7.4, "lifetime_ps": 12, "percent_of_heat": 2.1}, {"branch": 1, "at": "q = (2/7, 1/7, 1/7)", "equivalent_wavevectors": 16, "frequency_cm-1": 59, "speed_km_per_s": 4.6, "lifetime_ps": 10, "percent_of_heat": 1.9}], "heat_capacity_weighted_anharmonic_linewidth_percent_of_frequency": 1.3, "cubic_forces_at_classical_thermal_displacements_percent_of_harmonic": 13, "four_phonon_percent_of_heat_carrying_phonons_scattering": 6, "tunnelling_percent_of_conductivity": 4}, "ground_state": {"method": "r²SCAN", "program": "dft", "energy_above_hull_meV_per_atom": 6, "magnetic_order": "none"}, "notes_on_the_results": {"notes": ["The conductivity would be 8% higher without four-phonon scattering, and 1% higher in the relaxation-time approximation.", "Our own correction for the longest sound waves, which phono3py's mesh samples poorly, gives 12% of the conductivity.", "The grains' walls are taken to scatter every phonon. The conductivity in grains includes 0.39 W/(m K) of tunnelling, which was calculated again with the walls' scattering added to the modes' widths. The values by axis within one grain include tunnelling.", "Tunnelling isn't calculated again for the mean values without four-phonon scattering and with one isotope of each element, but is held at 0.39 W/(m K).", "By the fitted force constants, the lowest optical mode at Γ is 98 cm⁻¹, moving the atoms mostly perpendicular to c, with 100% of its kinetic energy on O (66% on O1 and 34% on O2); and the lowest mode of the waves that double the cell, at the zone-boundary point q = (0, 0, 1), is 64 cm⁻¹, moving the atoms mostly perpendicular to c, with 54% of its kinetic energy on Y (28% on Y2 and 25% on Y1), 26% on O (15% on O1 and 11% on O2) and 14% on V. A mode can be low because its atoms are heavy, so these shares needn't show which atom is held most loosely.", "A separate calculation of its harmonic spectrum, by frozen waves, found no imaginary mode at its own wavevectors."]}, "run_times": {"this_property": ["Drawing of randomly displaced supercells: 2 s on 4 vCPUs (Intel Xeon).", "r²SCAN single point, 62 runs: from 13 s (48 atoms, 4 k-points) to 24 s (48 atoms, 2×2×2 k-mesh) on 4 vCPUs (AMD EPYC), summing to 21 min.", "r²SCAN single point, 60 runs: from 8 s (60 atoms, 6 k-points) to 15 s (60 atoms, 9 k-points) on 16 vCPUs (AMD EPYC), summing to 11 min.", "r²SCAN DFPT permittivity and Born charges with their ground state (12 atoms, 4×4×4 k-mesh, further k-points of its own for the field's response): 16 s on 4 vCPUs (AMD EPYC).", "phono3py and FourPhonon, phonon Boltzmann transport with three-phonon scattering and randomly sampled four-phonon processes, after a fit of force constants to given forces (12 atoms, 686 three-phonon q-points): 2.9 min on 16 vCPUs (AMD EPYC).", "Together these used 5.0 vCPU-hours."]}}